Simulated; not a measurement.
{"formula": "Ba3MnTi2O9", "space_group": "P6_3mc", "property": "lattice thermal conductivity", "of": {"temperature_K": 300}, "method": {"name": "the phonons' Boltzmann equation with three-phonon, four-phonon and isotope scattering but none by spins, and wave-like tunnelling between branches, on forces from r²SCAN+U", "program": "The DFT code, phono3py 4.13 and FourPhonon 1.3, with our own scripts for the force constants", "known_error": "In our test of r²SCAN near 300 K on 44 crystals that are bonded in three dimensions, it lay typically 13% above single crystals' measured values and 50% above polycrystals', and one in ten was off by a factor of 2. None of those was a metal or a magnet, or held hydrogen."}, "notes": ["The crystal is taken as perfectly ordered, and any mixing of its elements on one kind of site, as in a solid solution, would usually lower the conductivity, and greatly if their masses differ widely.", "The conductivity is a mean over directions, for the perfect lattice as it is at 0 K, whether or not that survives to this temperature.", "The force constants were fitted to the forces in 24 randomly displaced supercells, with Born charges found by perturbation theory with PBEsol+U, on the crystal as relaxed in that, with a U of 3.9 eV on Mn.", "The strongest bonds set the cubic forces' share, which says little of a loosely held atom.", "The carriers' medians are weighted by the heat that each mode carries, and that of the free path needn't be the product of the other two. These medians follow whichever modes still carry the heat, so more scattering can raise them.", "Branches are counted from the lowest at each wavevector.", "The phonons' mesh has 147 wavevectors, and a listed mode's share of the heat is that of all its equivalent wavevectors together. The modes nearest Γ also stand for the longer waves that the mesh misses, so their shares, and those of the lowest frequencies, depend on the mesh.", "Tunnelling between branches is in the conductivity, and is left out of the shares of the heat and of the medians.", "An element's sites are numbered in the order in which the structure lists them.", "The heat capacity and the diffusivity too are the vibrations' alone.", "Wavevectors q are in the reciprocal axes of the conventional cell.", "The remaining notes are on the crystal's structure and ground state.", "In our tests on oxides, the gap in r²SCAN with a U missed measured ones by 0.5 eV on average, and was about as often too wide as too narrow.", "r²SCAN+U can choose the wrong magnetic order, or give one to a crystal that really has none."], "structure": {"cell": {"a": 5.696, "c": 13.942}, "sites": [["Ba", "2a", 0, 0, 0], ["Ba", "2b", "1/3", "2/3", 0.1533], ["Ba", "2b", "1/3", "2/3", 0.8403], ["Mn", "2b", "1/3", "2/3", 0.5918], ["Ti", "2a", 0, 0, 0.2439], ["Ti", "2b", "1/3", "2/3", 0.4009], ["O", "6c", 0.1661, 0.8339, 0.3345], ["O", "6c", 0.1662, 0.8338, 0.6725], ["O", "6c", 0.48, 0.52, 0.5068]], "relaxed_in": "r²SCAN+U (U = 1.7 eV on Mn and 1.4 eV on Ti)", "starting_structure": "a calculated one from the Open Quantum Materials Database"}, "values": {"conductivity_W_per_m_K": 5.0, "conductivity_by_axis_W_per_m_K": {"a": 4.9, "b": 4.9, "c": 5.1}, "isotopically_pure_conductivity_W_per_m_K": 5.0, "conductivity_in_100_nm_grains_W_per_m_K": 3.2, "conductivity_by_axis_within_one_100_nm_grain_W_per_m_K": {"a": 3.3, "b": 3.3, "c": 3.1}, "frequency_below_which_heat_is_carried_in_100_nm_grains_cm-1": {"50%": 67, "90%": 255}, "percent_of_heat_by_the_lowest_three_branches_in_100_nm_grains": 51, "lattice_thermal_diffusivity_mm2_per_s": 2.0, "isochoric_heat_capacity_MJ_per_m3_K": 2.53, "heat_carriers": {"median_free_path_nm": 57, "median_speed_km_per_s": 3.2, "median_lifetime_ps": 15, "percent_of_heat_capacity_that_carries_half_the_heat": 0.45}, "frequency_below_which_heat_is_carried_cm-1": {"50%": 61, "90%": 204}, "percent_of_heat_by_frequency_cm-1": {"0 to 50": 34, "50 to 100": 47, "100 to 150": 4, "150 to 200": 4, "200 to 250": 4, "250 to 300": 2, "over 300": 5}, "percent_of_heat_by_branch": {"1": 20, "2": 25, "3": 16, "4": 4, "5": 15, "6": 0, "7 to 90": 20}, "modes_that_carry_the_most_heat": [{"branch": 3, "at": "q = (1/7, 0, 0)", "equivalent_wavevectors": 6, "frequency_cm-1": 61, "speed_km_per_s": 5.8, "lifetime_ps": 19, "percent_of_heat": 11.6}, {"branch": 2, "at": "q = (1/7, 0, 1/3)", "equivalent_wavevectors": 12, "frequency_cm-1": 49, "speed_km_per_s": 3.4, "lifetime_ps": 31, "percent_of_heat": 11.3}, {"branch": 5, "at": "q = (1/7, 0, 1/3)", "equivalent_wavevectors": 12, "frequency_cm-1": 75, "speed_km_per_s": 4.7, "lifetime_ps": 11, "percent_of_heat": 7.5}, {"branch": 5, "at": "q = (0, 0, 1/3)", "equivalent_wavevectors": 2, "frequency_cm-1": 54, "speed_km_per_s": 6.0, "lifetime_ps": 33, "percent_of_heat": 7.0}, {"branch": 1, "at": "q = (1/7, 0, 1/3)", "equivalent_wavevectors": 12, "frequency_cm-1": 44, "speed_km_per_s": 3.2, "lifetime_ps": 20, "percent_of_heat": 6.5}, {"branch": 2, "at": "q = (1/7, 0, 0)", "equivalent_wavevectors": 6, "frequency_cm-1": 36, "speed_km_per_s": 3.5, "lifetime_ps": 26, "percent_of_heat": 6.1}, {"branch": 1, "at": "q = (1/7, 0, 0)", "equivalent_wavevectors": 6, "frequency_cm-1": 33, "speed_km_per_s": 3.2, "lifetime_ps": 31, "percent_of_heat": 5.9}, {"branch": 1, "at": "q = (0, 0, 1/3)", "equivalent_wavevectors": 2, "frequency_cm-1": 26, "speed_km_per_s": 3.2, "lifetime_ps": 34, "percent_of_heat": 2.0}], "heat_capacity_weighted_anharmonic_linewidth_percent_of_frequency": 2.0, "cubic_forces_at_classical_thermal_displacements_percent_of_harmonic": 14, "four_phonon_percent_of_heat_carrying_phonons_scattering": 5, "tunnelling_percent_of_conductivity": 11}, "ground_state": {"method": "r²SCAN+U", "program": "dft", "energy_above_hull_meV_per_atom": 2, "magnetic_order": "antiferromagnetic"}, "notes_on_the_results": {"notes": ["The forces are those of the antiferromagnetic state that was calculated, at 0 K. Its spins then have less symmetry than the crystal, so the fit averages the force constants over their domains, and misses the harmonic forces by 0.4%. Heat that the spins carry is left out, and so is their scattering of phonons. That scattering would lower the lattice's part, above all where the spins are disordered. In our test at 300 K, MnF₂, MnO and MnTe, and NiO and Fe₂O₃ with a U, came out at 0.7 to 1.4 times their measured conductivities, but Cr₂O₃ at 3.4 times.", "The conductivity would be 5% higher without four-phonon scattering, and unchanged in the relaxation-time approximation.", "Our own correction for the longest sound waves, which phono3py's mesh samples poorly, gives 21% of the conductivity.", "The grains' walls are taken to scatter every phonon. The conductivity in grains includes 0.54 W/(m K) of tunnelling, which was calculated again with the walls' scattering added to the modes' widths. The values by axis within one grain include tunnelling.", "Tunnelling isn't calculated again for the mean values without four-phonon scattering and with one isotope of each element, but is held at 0.54 W/(m K).", "By the fitted force constants, the lowest optical mode at Γ is 66 cm⁻¹, moving the atoms mostly perpendicular to c, with 63% of its kinetic energy on Ba (37% on Ba2 and 24% on Ba3), 15% on Ti (13% on Ti1) and 12% on O; and the lowest mode of the waves that double the cell, at A, is 39 cm⁻¹, moving the atoms mostly perpendicular to c, with 61% of its kinetic energy on Ba (22% on Ba2 and 21% on Ba3), 18% on O and 13% on Ti. Under 40 cm⁻¹ the fit can be off by tens of cm⁻¹, and can hide a weak instability. A mode can be low because its atoms are heavy, so these shares needn't show which atom is held most loosely.", "A separate calculation of its harmonic spectrum, by frozen waves, found no imaginary mode at its own wavevectors."]}, "run_times": {"this_property": ["Drawing of randomly displaced supercells: 4 s on 4 vCPUs (AMD EPYC).", "r²SCAN+U single point, 28 runs (spin-polarised): from 47 s (180 atoms, 2 k-points) to 3.7 min (300 atoms, 2 k-points) on 16 vCPUs (AMD EPYC), summing to 57 min.", "PBEsol+U single point (60 atoms, 12 k-points, spin-polarised): 75 s on 4 vCPUs (AMD EPYC).", "PBEsol+U single point (60 atoms, 60 k-points, spin-polarised): 46 s on 16 vCPUs (AMD EPYC).", "PBEsol+U relaxation (60 atoms, 12 k-points, spin-polarised, 7 steps): 35 s on 16 vCPUs (AMD EPYC).", "PBEsol+U single point with band energies, 3 runs (60 atoms, 60 k-points, spin-polarised): from 61 s (bands at 7 k-points) to 1.7 min (bands at 37 k-points) on 16 vCPUs (AMD EPYC), summing to 4.0 min.", "PBEsol+U DFPT permittivity and Born charges with their ground state (60 atoms, 24 k-points, further k-points of its own for the field's response, spin-polarised): 2.8 min on 16 vCPUs (AMD EPYC).", "phono3py and FourPhonon, phonon Boltzmann transport with three-phonon scattering and randomly sampled four-phonon processes, after a fit of force constants to given forces (30 atoms, 147 three-phonon q-points): 3.3 min on 16 vCPUs (AMD EPYC).", "Together these used 18 vCPU-hours."]}}